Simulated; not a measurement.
{"formula": "Hf2RuAu6", "space_group": "C2/m", "property": "Mössbauer parameters", "of": {"nucleus": "99Ru"}, "method": {"name": "r²SCAN", "program": "dft", "known_error": "In our tests its isomer shifts missed 11 measured ones by 0.06 mm/s on average, of a range of 1.9."}, "notes": ["The parameters are for atoms at rest. Velocities are for the γ ray of 89.4 keV. The coupling is eQVzz, for the excited level's tabulated quadrupole moment Q of +231 mb (Stone, IAEA, INDC(NDS)-0833, 2021).", "The isomer shift is against Ru metal, from the density at the nucleus by a straight line that is fitted to the measured shifts of 11 sites. Four of those are complex ions, which we calculated in salts of our own choice. We haven't compared this nucleus's calculated couplings with measured ones.", "Spin–orbit coupling is left out, which can move the gradients at and beside Hf and Au. In our tests it moved some heavy elements' by next to nothing, and Bi's in Bi₂Se₃ by over half."], "structure": {"cell": {"a": 13.064, "b": 3.851, "c": 6.728, "beta": 111.4}, "sites": [["Hf", "4i", 0.4448, 0, 0.7001], ["Ru", "2a", 0, 0, 0], ["Au", "4i", 0.1035, 0, 0.6629], ["Au", "4i", 0.2231, 0, 0.3365], ["Au", "4i", 0.3356, 0, 0.9988]], "relaxed_in": "r²SCAN", "starting_structure": "a calculated one from the Alexandria database"}, "values": {"sites": {"Ru": {"isomer_shift_mm_per_s": -0.42, "quadrupole_coupling_mm_per_s": -0.68, "Vzz_1e21_V_per_m2": -8.75, "asymmetry": 0.7, "Vzz_axis": "at 86° to its shortest bond (to Hf)"}}}, "ground_state": {"method": "r²SCAN", "program": "dft", "energy_above_hull_meV_per_atom": 53, "magnetic_order": "none"}, "notes_on_the_results": {"notes": ["By Löwdin's projections, Ru's d orbitals hold 7.64 electrons, and dxy + dx²−y² − (dxz + dyz)/2 − dz² is +0.03, with z along the axis of Vzz. These counts move charge from anions to cations, so they compare only between sites with like neighbours, and to about 0.03 electron. A positive imbalance makes Vzz more positive, but uneven p orbitals, which aren't counted, often outweigh it."]}, "run_times": {"this_property": ["r²SCAN single point with electric field gradients, 2 runs (9 atoms): 16 s (1,280 k-points) and 1.7 min (2,916 k-points) on 16 vCPUs.", "r²SCAN single point (9 atoms, 648 k-points): 17 s on 16 vCPUs (AMD EPYC).", "Together these used 36 vCPU-minutes."]}}